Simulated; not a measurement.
{"formula": "Ta6Co16Si7", "space_group": "Fm-3m", "property": "altermagnetism and spin splitting", "method": {"name": "r²SCAN", "program": "dft", "known_error": "Its classing of a given order agreed with a second analysis for all 137 antiferromagnets in our tests, so it is as sure as the calculated order and structure."}, "notes": ["The values leave out spin–orbit coupling.", "The remaining notes are on the crystal's structure and ground state.", "r²SCAN can give a metal moments that are too large, or that the real one lacks, and can choose the wrong order."], "caution": "The crystal's structure or ground state is in some doubt; see the notes after the results.", "values": {"is_altermagnet": false, "largest_spin_moment_within_a_sphere_μB": 1.11, "best_other_order_less_best_altermagnet_meV_per_magnetic_atom": -14}, "structure": {"cell": {"a": 11.122}, "sites": [["Ta", "24e", 0.2968, 0, 0], ["Co", "32f", 0.1183, 0.1183, 0.1183], ["Co", "32f", 0.3295, 0.3295, 0.3295], ["Si", "4a", 0, 0, 0], ["Si", "24d", 0, 0.25, 0.25]], "relaxed_in": "r²SCAN", "starting_structure": "a calculated one from the Materials Project"}, "ground_state": {"method": "r²SCAN", "program": "dft", "energy_above_hull_meV_per_atom": 0, "magnetic_order": "antiferromagnetic", "kind_of_order_is_decided_in_this_method": false}, "notes_on_the_results": {"notes": ["In the calculated order, spins are parallel out to 2.50 Å, and opposed in all of the Co1–Co1 pairs at 2.63 Å and in none at 3.72 Å. An element's sites are numbered as they come in the structure. The real crystal's pattern can be another.", "It isn't an altermagnet, since an inversion takes one spin's atoms to the other's, which makes the two spins' bands the same at every k-point. Of the orders that were searched, the best altermagnet lies 14 meV per Co higher. That compares the best order of each sort on the structure and k-points of the search's rougher runs, and so leaves out what each gains by relaxing.", "The remaining notes are on the crystal's structure and ground state.", "The magnetic order is undecided, since the lowest states are too close to rank with confidence."]}}